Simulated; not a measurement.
{"formula": "Sr4BiS2", "space_group": "Cmcm", "property": "refractive index and optical absorption", "method": {"name": "r²SCAN+rVV10 by independent particles, moved to HSE06's gap, without excitons, local fields, phonons or spin–orbit coupling", "program": "dft", "known_error": "We have no test on magnets, and in our tests on 54 other crystals with direct gaps over 1.2 eV, it missed the refractive index measured below the gap by 3% on average."}, "notes": ["In a magnet one shift for all transitions is crude, and those within an ion's own shell, which colour many such crystals, are missing. If p, d or f levels of Bi form a band edge, spin–orbit coupling mixes them, which can brighten a weak or forbidden transition, though not one that parity forbids, and can shrink the spread between polarisations.", "The onsets share the error of HSE06's gap. We have no test on such magnets, and in our tests on 44 magnetic insulators of 3d metals HSE06 missed the measured gap by 0.7 eV on average.", "The remaining notes are on the crystal's structure and ground state.", "Without spin–orbit coupling, the gap in r²SCAN+rVV10 of a compound of Pb, Bi or Po can be far wider than the real one, as it is in PbTe and Bi₂Te₃.", "r²SCAN+rVV10 can choose the wrong magnetic order, or give one to a crystal that really has none."], "caution": "Some of these results are doubtful; see the notes after them.", "values": {"refractive_index_at_long_wavelengths": 2.83, "electronic_permittivity": 7.98, "refractive_index_at_589_nm": 2.64, "refractive_index_at_589_nm_by_polarisation": {"along a": 2.8, "along b": 2.55, "along c": 2.58}, "birefringence_at_long_wavelengths": 0.204, "birefringence_at_589_nm": 0.249, "abbe_number": null, "onset_of_direct_absorption_at_1_per_μm_eV": 0.88, "onset_above_band_gap_eV": 0.25, "onset_of_direct_absorption_at_10_per_μm_eV": 1.29, "direct_absorption_at_589_nm_per_μm": 9.4, "efficiency_of_an_ideal_solar_cell_0.5_μm_thick_by_direct_absorption_percent": 18.1}, "structure": {"cell": {"a": 4.479, "b": 14.139, "c": 14.53}, "sites": [["Sr", "4a", 0, 0, 0], ["Sr", "4c", 0, 0.4372, 0.25], ["Sr", "8f", 0, 0.2665, 0.6197], ["Bi", "4c", 0, 0.1121, 0.25], ["S", "8f", 0, 0.3671, 0.0554]], "relaxed_in": "r²SCAN+rVV10", "starting_structure": "a calculated one from the Alexandria database"}, "ground_state": {"method": "r²SCAN+rVV10", "program": "dft", "energy_above_hull_meV_per_atom": 68, "magnetic_order": "antiferromagnetic"}, "notes_on_the_results": {"notes": ["Every transition is moved up by 0.22 eV, which makes the least direct gap 0.72 eV, as in HSE06. The band gap in HSE06 is 0.63 eV, and without phonons nothing is absorbed between the two.", "The transition across r²SCAN+rVV10's least direct gap is weak: its Kane energy 2|p|²/m is 0.18 eV, as a mean over polarisations (0.00 along a, 0.53 along b and 0.00 along c). The first transition at that point whose mean Kane energy is 1 eV or more lies 1.62 eV higher.", "Some polarisation reaches 1 per μm at 0.74 eV, and at 0.96 eV all of them do, a spread of 0.22 eV. By axis, it is first reached at 0.96 eV along a, 0.74 eV along b and 0.91 eV along c.", "Up to 8 eV, the mean ε₂, smoothed by 0.1 eV, has peaks of 4.7 at 1.4 eV, 6.7 at 3.3 eV and 7.3 at 4.1 eV.", "Light of 589 nm lies above the direct gap, so the index there is the real part of a complex one, which we haven't tested and which can change fast with the wavelength. The mean index rises by 0.5131 from 656 to 486 nm, for an Abbe number of 3.2, which doesn't count, since the crystal absorbs at or near those wavelengths.", "Sunlight (AM1.5G) offers 61.3 mA/cm² above the band gap of 0.63 eV, of which a film 500 nm thick on a mirror, with no reflection at its front, absorbs 54.9 by direct transitions. With only the radiative loss of a perfect absorber with that gap, a film's efficiency would be 18.1%.", "The remaining notes are on the crystal's structure and ground state.", "The ground state's band edges weren't searched for again with spin–orbit coupling, so its gap with that may be too wide."]}, "run_times": {"this_property": ["HSE06 single point with band energies (28 atoms, 6 k-points, bands at 7 k-points, spin-polarised): 65 s on 32 vCPUs (Intel Xeon).", "r²SCAN+rVV10 single point with independent-particle optics (28 atoms, 96 k-points, 372 bands, k·p interpolation between the k-points, spin-polarised): 3.9 min on 16 vCPUs (AMD EPYC).", "r²SCAN+rVV10 single point with independent-particle optics (28 atoms, 96 k-points, 1 k-point for the optics, 117 empty bands, spin-polarised): 85 s on 16 vCPUs (AMD EPYC).", "Together these used 2.0 vCPU-hours."]}}